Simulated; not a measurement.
{"formula": "CuZrSnS4", "space_group": "Imma", "property": "orbital make-up of the electronic states", "method": {"name": "r²SCAN, with Löwdin's projections of the states", "program": "our DFT code", "known_error": "In our tests on 61 crystals, our DFT code and VASP agreed within 0.05 eV on a centre and 1 point on a share nine times in ten, but another choice of orbitals often changes a share by 10 to 60% of itself, and typically moves a centre by 0.1 eV, or by 0.3 for an early metal's d and 0.7 for a metal's p."}, "notes": ["Our DFT code projects the states on free atoms' orbitals, made orthogonal by Löwdin's method, and our own script averages over energy, so counts and shares are approximate.", "A shell's centre is the mean energy of the middle 80% of its filled states, over all its element's atoms, and its marks are the means around their 10% and 90% points. Its count includes its share of the bonds, so a formally empty shell has one too.", "Energies are from the Fermi level, and states are counted down to −12 eV, or −17 for Zr 4d, Sn 5s, Sn 5p and S 3p. A shell may have gaps between its marks, so its centre is a mean and needn't be a level. Weight in a distant band can pull a mark far out, and the centre too.", "Densities of states are of both spins, and are converged to about 5%, except beside narrow peaks and in dips. Those at the Fermi level are averaged over about 0.1 eV, so beside a steep edge they take in its tail.", "The rest of the states lies in shells that aren't named, such as most elements' outer s, or in no orbital, as between the atoms. Most metals' empty p shells aren't projected on, so their neighbours' counts and shares take in part of that weight.", "These states are calculated without spin–orbit coupling, which would split Sn 5p."], "structure": {"cell": {"a": 7.375, "b": 7.463, "c": 10.745}, "sites": [["Cu", "4e", 0, 0.25, 0.6254], ["Zr", "4c", 0.25, 0.25, 0.25], ["Sn", "4a", 0, 0, 0], ["S", "8h", 0, 0.0061, 0.2482], ["S", "8i", 0.243, 0.25, 0.4882]], "relaxed_in": "r²SCAN", "starting_structure": "a calculated one from the Alexandria database"}, "values": {"filled_shells": {"Cu 3d": {"electrons_per_atom": 9.7, "centre_eV": -2.18, "lower_mark_eV": -4.0, "upper_mark_eV": -1.3}, "Zr 4d": {"electrons_per_atom": 2.6, "centre_eV": null, "lower_mark_eV": null, "upper_mark_eV": -0.7}, "Sn 5s": {"electrons_per_atom": 1.5, "centre_eV": -6.89, "lower_mark_eV": -12.9, "upper_mark_eV": -0.4}, "Sn 5p": {"electrons_per_atom": 1.8, "centre_eV": null, "lower_mark_eV": null, "upper_mark_eV": -2.9}, "S 3p": {"electrons_per_atom": 4.7, "centre_eV": -3.89, "lower_mark_eV": -6.0, "upper_mark_eV": -1.7}}, "states_at_the_fermi_level_per_eV_per_atom": 0.3, "mean_states_per_eV_per_atom_in_ranges_from_the_fermi_level": {"−1.5 to 0 eV": 0.43, "−0.3 to 0 eV": 0.26, "0 to 0.3 eV": 0.31, "0 to 1.5 eV": 0.33}, "shares_at_the_fermi_level_percent": {"Zr 4d": 37, "S 3p": 29, "Sn 5s": 23, "Cu 3d": 4, "Sn 5p": 1, "the rest": 5}, "states_at_the_fermi_level_per_eV_per_atom_of_its_element": {"Cu 3d": 0.081, "Zr 4d": 0.78, "Sn 5s": 0.49, "Sn 5p": 0.024, "S 3p": 0.15}}, "ground_state": {"method": "r²SCAN", "program": "our DFT code", "energy_above_hull_meV_per_atom": 51, "magnetic_order": "none"}, "notes_on_the_results": {"notes": ["Part of Zr 4d lies far down, among the s bands, which pull its lower mark down to −11.1 eV, and can pull its centre too, which comes out at −4.15 eV, so neither is given as a value.", "Part of Sn 5p lies far down, among the s bands, which pull its lower mark down to −13.9 eV, and can pull its centre too, which comes out at −6.74 eV, so neither is given as a value.", "Within 1.5 eV of the Fermi level the density of states, per eV and atom and averaged over about 0.1 eV, is highest (1.13) at −1.40 eV. It stays above half of that from −2.23 to −1.02 eV, which reaches beyond those 1.5 eV. Within 1.5 eV of the Fermi level it is lowest (0.045) at −0.75 eV."]}, "run_times": {"this_property": ["Our DFT code, r²SCAN single point with density of states (14 atoms, 7×7×7 k-mesh, 12×12×12 k-mesh for the density of states): 47 s on 16 vCPUs (AMD EPYC)."]}}